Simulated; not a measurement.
{"formula": "ScWN3", "space_group": "P2_1/m", "property": "electric field gradients and quadrupole couplings", "method": {"name": "r²SCAN", "program": "dft", "known_error": "In our tests on 74 crystals, 83 quadrupole couplings of various elements lay typically 10% from the measured ones, and within 25% four times in five, though small ones can be far off."}, "notes": ["The gradients are for atoms at rest. Vzz is the tensor's principal value of largest size. A coupling is the size of eQVzz/h, for the isotope's tabulated quadrupole moment Q (Stone, IAEA, INDC(NDS)-0833, 2021). A site's number counts its element's sites in the structure's order.", "Spin–orbit coupling is left out, which can move the gradients at and beside W. In our tests it moved some heavy elements' by next to nothing, and Bi's in Bi₂Se₃ by over half.", "We haven't compared a gradient at W with measurement, so the known error doesn't cover it.", "The remaining notes are on the crystal's structure and ground state.", "The gap in r²SCAN is typically 20 to 30% too narrow, by our tests."], "caution": "Some of these results are doubtful; see the notes after them.", "values": {"sites": {"Sc": {"Vzz_1e21_V_per_m2": 4.67, "asymmetry": 0.71, "Vzz_axis": "at 38° to its shortest bond (to N)", "isotope": "45Sc", "quadrupole_coupling_size_MHz": 24.8, "highest_NQR_line_MHz": 5.03}, "W": {"Vzz_1e21_V_per_m2": -15.0, "asymmetry": 0.89}, "N1": {"Vzz_1e21_V_per_m2": -1.93, "asymmetry": 0.24, "isotope": "14N", "quadrupole_coupling_size_MHz": 0.955, "highest_NQR_line_MHz": 0.773}, "N2": {"Vzz_1e21_V_per_m2": -0.72, "asymmetry": 0.57, "isotope": "14N", "quadrupole_coupling_size_MHz": 0.356, "highest_NQR_line_MHz": 0.318}, "N3": {"Vzz_1e21_V_per_m2": 0.75, "asymmetry": 0.11, "isotope": "14N", "quadrupole_coupling_size_MHz": 0.369, "highest_NQR_line_MHz": 0.287}}}, "structure": {"cell": {"a": 5.458, "b": 3.319, "c": 7.559, "beta": 99.1}, "sites": [["Sc", "2e", 0.2328, 0.25, 0.4198], ["W", "2e", 0.3237, 0.25, 0.8229], ["N", "2e", 0.0397, 0.25, 0.6559], ["N", "2e", 0.5338, 0.25, 0.654], ["N", "2e", 0.6948, 0.25, 0.0559]], "relaxed_in": "r²SCAN", "starting_structure": "a calculated one from the Alexandria database"}, "ground_state": {"method": "r²SCAN", "program": "dft", "energy_above_hull_meV_per_atom": 28, "magnetic_order": "none"}, "notes_on_the_results": {"notes": ["Where the asymmetry is near 1, Vzz's sign and axis say little."]}, "run_times": {"this_property": ["r²SCAN single point with electric field gradients (10 atoms, 294 k-points): 14 s on 4 vCPUs (AMD EPYC)."]}}